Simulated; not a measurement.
{"formula": "K3CaCd2F9", "space_group": "P-3m1", "property": "electric field gradients and quadrupole couplings", "method": {"name": "r²SCAN", "program": "dft", "known_error": "In our tests on 74 crystals, 83 quadrupole couplings of various elements lay typically 10% from the measured ones, and within 25% four times in five, though small ones can be far off."}, "notes": ["The gradients are for atoms at rest. Vzz is the tensor's principal value of largest size. A coupling is the size of eQVzz/h, for the isotope's tabulated quadrupole moment Q (Stone, IAEA, INDC(NDS)-0833, 2021). A site's number counts its element's sites in the structure's order.", "The remaining notes are on the crystal's structure and ground state.", "The gap of a halide in r²SCAN is typically 25 to 35% too narrow, by our tests."], "structure": {"cell": {"a": 6.211, "c": 7.634}, "sites": [["K", "1a", 0, 0, 0], ["K", "2d", "1/3", "2/3", 0.3127], ["Ca", "1b", 0, 0, 0.5], ["Cd", "2d", "1/3", "2/3", 0.8312], ["F", "3e", 0.5, 0, 0], ["F", "6i", 0.1648, 0.8352, 0.671]], "relaxed_in": "r²SCAN", "starting_structure": "a calculated one from the Alexandria database"}, "values": {"sites": {"K1": {"Vzz_1e21_V_per_m2": -0.137, "asymmetry": 0.0, "Vzz_axis": "along c", "isotope": "39K", "quadrupole_coupling_size_MHz": 0.199, "highest_NQR_line_MHz": 0.1}, "K2": {"Vzz_1e21_V_per_m2": 0.049, "asymmetry": 0.0, "Vzz_axis": "along c", "isotope": "39K", "quadrupole_coupling_size_MHz": 0.072, "highest_NQR_line_MHz": 0.036}, "Ca": {"Vzz_1e21_V_per_m2": -0.65, "asymmetry": 0.0, "isotope": "43Ca", "quadrupole_coupling_size_MHz": 0.646, "highest_NQR_line_MHz": 0.138}, "Cd": {"Vzz_1e21_V_per_m2": 0.58, "asymmetry": 0.0}, "F1": {"Vzz_1e21_V_per_m2": 7.12, "asymmetry": 0.03}, "F2": {"Vzz_1e21_V_per_m2": 3.72, "asymmetry": 0.04}}}, "ground_state": {"method": "r²SCAN", "program": "dft", "energy_above_hull_meV_per_atom": 27, "magnetic_order": "none"}, "run_times": {"this_property": ["r²SCAN single point with electric field gradients (15 atoms, 144 k-points): 17 s on 4 vCPUs (Intel Xeon)."]}}